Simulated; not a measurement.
{"formula": "Cu", "space_group": "Fm-3m", "property": "the elastic constants, and the bulk, shear and Young's moduli", "method": {"name": "small strains, starting from the crystal as relaxed in OFR2", "program": "VASP 6.6.1", "run_in": "OFR2", "as_run": ["VASP strained the relaxed crystal, in OFR2."], "in_general": "The cell is strained slightly along each independent direction, its atoms are relaxed, and the elastic constants are read from the stresses, in the ground state's own method and magnetic order. The moduli are Hill's means for a dense polycrystal at 0 K. They say how a perfect crystal gives at first, and nothing of when it yields or breaks. Our DFT code, VASP or ABINIT gives the forces and stresses, and our own scripts fit the constants to them. Outside our DFT code they also relax the atoms, and they correct VASP's stress for its cutoff."}, "notes": ["VASP strained the relaxed crystal, in OFR2."], "structure": {"cell": {"a": 3.557}, "sites": [["Cu", "4a", 0, 0, 0]], "relaxed_in": "OFR2", "starting_structure": "a measured one from the Crystallography Open Database"}, "values": {"bulk_modulus_in_GPa": 164, "shear_modulus_in_GPa": 60, "Young's_modulus_in_GPa": 160}, "notes_on_the_results": {"notes": ["Elastic constants in GPa (atoms relaxed under strains of about 2%): C₁₁ = 206, C₁₂ = 144, C₄₄ = 92.5.", "A polycrystal, by Hill's mean: bulk modulus 164 GPa, shear modulus 59.7 GPa, Young's modulus 160 GPa, Poisson's ratio 0.34."]}, "run_times": {"this_calculation": ["The learned potential PET-OMat, finite-difference Hessian to precondition DFT's relaxation, 2 runs (1 atom): 1 s each on 4 vCPUs (Intel Xeon).", "VASP, OFR2 relaxation in a fixed cell for the elastic constants, 2 runs (1 atom, 32×32×32 k-mesh, 1 step): 74 to 93 s each on 16 vCPUs (Intel Xeon).", "Together these used 45 vCPU-minutes."]}}